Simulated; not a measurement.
{"formula": "ZrTaN", "space_group": "P4/nmm", "property": "orbital make-up of the electronic states", "method": {"name": "r²SCAN, with Löwdin's projections of the states", "program": "our DFT code", "known_error": "In our tests on 61 crystals, our DFT code and VASP agreed within 0.05 eV on a centre and 1 point on a share nine times in ten, but another choice of orbitals often changes a share by 10 to 60% of itself, and typically moves a centre by 0.1 eV, or by 0.3 for an early metal's d and 0.7 for a metal's p."}, "notes": ["Our DFT code projects the states on free atoms' orbitals, made orthogonal by Löwdin's method, and our own script averages over energy, so counts and shares are approximate.", "A shell's centre is the mean energy of the middle 80% of its filled states, over all its element's atoms, and its marks are the means around their 10% and 90% points. Its count includes its share of the bonds, so a formally empty shell has one too.", "What a shell has below the lowest energy that is counted, as in the 2s bands of N, O and F, is left out, so its count can be short.", "Energies are from the Fermi level, and states are counted down to −12 eV. A shell may have gaps between its marks, so its centre is a mean and needn't be a level. Weight in a distant band can pull a mark far out, and the centre too.", "Densities of states are of both spins, and are converged to about 5%, except beside narrow peaks and in dips. Those at the Fermi level are averaged over about 0.1 eV, so beside a steep edge they take in its tail.", "The rest of the states lies in shells that aren't named, such as most elements' outer s, or in no orbital, as between the atoms. Most metals' empty p shells aren't projected on, so their neighbours' counts and shares take in part of that weight.", "These states are calculated without spin–orbit coupling, which would split Ta 5d."], "structure": {"origin_choice": 2, "cell": {"a": 3.34, "c": 7.779}, "sites": [["Zr", "2c", 0.25, 0.25, 0.1442], ["Ta", "2c", 0.25, 0.25, 0.5878], ["N", "2c", 0.25, 0.25, 0.859]], "relaxed_in": "r²SCAN", "starting_structure": "a calculated one from the Alexandria database"}, "values": {"filled_shells": {"Zr 4d": {"electrons_per_atom": 2.6, "centre_eV": -3.45, "lower_mark_eV": -6.3, "upper_mark_eV": -0.6}, "Ta 5d": {"electrons_per_atom": 3.9, "centre_eV": -2.07, "lower_mark_eV": -4.7, "upper_mark_eV": -0.6}, "N 2p": {"electrons_per_atom": 4.1, "centre_eV": -5.35, "lower_mark_eV": -6.6, "upper_mark_eV": -3.6}}, "states_at_the_fermi_level_per_eV_per_atom": 0.47, "mean_states_per_eV_per_atom_in_ranges_from_the_fermi_level": {"−1.5 to 0 eV": 0.59, "−0.3 to 0 eV": 0.34, "0 to 0.3 eV": 0.47, "0 to 1.5 eV": 0.45}, "shares_at_the_fermi_level_percent": {"Ta 5d": 49, "Zr 4d": 39, "N 2p": 8, "the rest": 5}, "states_at_the_fermi_level_per_eV_per_atom_of_its_element": {"Zr 4d": 0.55, "Ta 5d": 0.68, "N 2p": 0.11}}, "ground_state": {"method": "r²SCAN", "program": "our DFT code", "energy_above_hull_meV_per_atom": 33, "magnetic_order": "none"}, "notes_on_the_results": {"notes": ["Within 1.5 eV of the Fermi level the density of states, per eV and atom and averaged over about 0.1 eV, is highest (0.85) at −1.00 eV. It stays above half of that from −2.12 to −0.38 eV, which reaches beyond those 1.5 eV. Within 1.5 eV of the Fermi level it is lowest (0.31) at −0.20 eV."]}, "run_times": {"this_property": ["Our DFT code, r²SCAN single point with density of states (6 atoms, 605 k-points, 3,600-point k-mesh for the density of states): 20 s on 4 vCPUs (AMD EPYC)."]}}